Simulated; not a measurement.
{"property": "XPS core-level shifts at a defect", "host": "crystalline InGaZnO₄, with Ga and Zn ordered in rows", "formula": "InGaZnO4", "space_group": "P2/m", "defect": "Hf on a site of In next to a vacancy of Zn", "symbol": "Hf_In–v_Zn(-1)", "charge": -1, "series": ["Core-level shifts of Hf in crystalline InGaZnO₄, with Ga and Zn ordered in rows", "Core-level shifts of the host's atoms around a guest on a site of In next to a vacancy of Zn in crystalline InGaZnO₄, with Ga and Zn ordered in rows"], "method": "Every value is calculated by DFT, and not measured, in the plane-wave PAW program VASP 6.6.1. The cell has 168 sites, on a lattice from r²SCAN in our DFT code, with one mean-value k-point, a cutoff of 410 eV, a finer grid for the density than usual and the PAW files Ga_d_GW, Hf_sv_GW, In_d, O and Zn. The start is the lowest state of this charge in an earlier search of many sites, shapes and spins, in r²SCAN and HSE06. Its relaxation is in the meta-GGA r²SCAN, as a closed shell. That state's bonds, charges and core levels are used to choose at most three atoms, within 5.5 Å of the defect. On that structure, r²SCAN, the screened hybrid HSE06 and the GGA PBEsol give each one's binding energy as the difference of two total energies (ΔSCF), without and with a whole core hole. Its electron leaves the cell, the valence electrons relax, and the atoms and the other core electrons are held. The hole has no spin, and there is no spin–orbit coupling. Such an energy holds a constant of the PAW file, so only its shift is given, from a reference in the same supercell. Our own code aligns each cell with the perfect one by its far atoms' core levels, and takes out the potential of a charged defect's images, as Kumagai and Oba's point charges (Phys. Rev. B 89, 195205) in the crystal's calculated static permittivity. Bader charges are from critic2, with the smooth valence density summed in the whole density's basins, so they can differ from all-electron ones. The warm-ups start from neutral atoms' density, which in a charged cell draws a harmless warning from VASP's mixer (BRMIX).", "definitions": "A positive shift is to a higher binding energy. It's that between two peaks of one sample, with one Fermi level, in the limit of few defects. A defect that moves the Fermi level also moves all the peaks together, which isn't counted. A charged defect's own potential is counted, with no screening by free carriers or by a nearby defect of the other sign. The initial-state part is from the Kohn–Sham core level in the ground state, and the screening part is the rest, which is negative where the electrons screen the hole better than at the reference. The final state is the one that an SCF with a closed shell reached, and there are no satellites, widths or intensities. Few atoms lie beside a dilute defect, so a shift doesn't show that its peak could be seen. A small v is a vacancy.", "lab_check": "This method missed its lab check, whose mark was a mean miss of 25%. On 36 shifts of a host's atom with one or two known bonds changed, r²SCAN's mean miss was 0.63 eV, or 56% of the measured shifts' mean size (59% in HSE06 and 52% in PBEsol). Of the 34 that were measured at 0.3 eV or more, it gave 33 the right sign and 1 almost no shift, but it gave the smaller shift of Si–H in silicon the wrong sign. All are lines of O, C, Si, Ge or As, so no metal's line was checked, and none was measured at a lone defect in a bulk crystal. They are of the same bond at a surface, at an interface or in a film, where its strain, screening and charge differ. Our shift was too large in 13 of the 14 where our defect was charged (mostly O–H), and too small in 15 of the 22 where it was neutral. On 6 shifts between two forms of a guest, mostly in heavily doped or implanted samples, r²SCAN's mean miss was 2.55 eV (89%), with every sign right. Most of that miss is from two shifts in SiO₂ between forms of opposite charge, which it made about 2.5 times too large.", "known_error": "In our tests in r²SCAN, a cell about twice as large moved 35 shifts at 16 charged defects by a mean 0.02 eV (1.5% of their mean size) and at most 0.08, and 12 shifts at 6 neutral ones by a mean 0.04 eV (6%) and at most 0.15, at a deep defect in silicon. A cutoff of 600 eV with harder PAW files for the light elements moved 20 shifts by a mean 0.01 eV (0.7%). Like atoms' core levels in the perfect cells differ by up to 0.04 eV, and mostly by under 0.01, so a shift of under 0.1 eV means little. Searching 61 defects again, with three times the random moves, found a lower state at 7 of their 183 stable charges (4%).", "notes": ["In our tests on a few gas molecules, this PAW file for Hf, with its frozen core, made Hf 4f shifts from the HfO₂ molecule's line about 0.3 eV (19%) larger than all-electron ΔSCF's in PySCF."], "lines": [{"line": "Hf 4f", "atom": "Hf1", "which": "the defect's own Hf", "neighbours_in_r²SCAN": "7 O at 1.99 to 2.43 Å", "Bader_charge_in_r²SCAN_e": 2.63, "against": "the line of Hf_Ga(+1) in the same crystal", "shift_eV": {"r²SCAN": -0.58, "HSE06": -0.63, "PBEsol": -0.57}, "agreement_between_methods": "The three methods agree on the sign. They span 0.06 eV, or 10% of their mean size.", "parts_in_r²SCAN_eV": {"initial_state": -0.51, "screening": -0.07}, "alignment_and_images_included_in_r²SCAN_eV": -0.69, "reference_sites_in_r²SCAN": [{"neighbours": "5 O at 1.95 to 2.18 Å", "Bader_charge_e": 2.54}]}, {"line": "O 1s", "atom": "O2", "which": "the O whose bonds the defect changes most, or one of several such, which is on or near a site of its own, 2.0 Å from the nearest part of the defect", "neighbours_in_r²SCAN": "1 Hf at 1.99 Å and 2 In at 2.10 to 2.11 Å", "Bader_charge_in_r²SCAN_e": -1.24, "against": "the line of O on the same kind of site in the perfect crystal", "shift_eV": {"r²SCAN": -0.89, "HSE06": -0.9, "PBEsol": -0.85}, "shift_from_the_mean_line_of_all_its_sites_eV": {"r²SCAN": -1.12, "HSE06": -1.13, "PBEsol": -1.09}, "agreement_between_methods": "The three methods agree on the sign. They span 0.05 eV, or 6% of their mean size.", "parts_in_r²SCAN_eV": {"initial_state": -1.02, "screening": 0.13}, "alignment_and_images_included_in_r²SCAN_eV": -0.35, "reference_sites_in_r²SCAN": [{"share": 0.25, "neighbours": "2 Ga at 1.88 to 2.15 Å and 2 Zn at 1.97 to 1.98 Å", "Bader_charge_e": -1.3, "shift_from_the_mean_eV": 0.07}, {"share": 0.25, "neighbours": "2 Ga at 1.89 to 1.90 Å and 2 Zn at 1.99 to 2.34 Å", "Bader_charge_e": -1.3, "shift_from_the_mean_eV": 0.27}, {"is_this_atom's": true, "share": 0.25, "neighbours": "1 Zn at 1.98 Å and 3 In at 2.15 to 2.17 Å", "Bader_charge_e": -1.28, "shift_from_the_mean_eV": -0.24}, {"share": 0.25, "neighbours": "1 Ga at 1.94 Å and 3 In at 2.21 to 2.23 Å", "Bader_charge_e": -1.3, "shift_from_the_mean_eV": -0.1}]}, {"line": "O 1s", "atom": "O6", "which": "of the O at and around the defect, the one with the largest initial-state shift, which is on or near a site of its own, 2.1 Å from the nearest part of the defect", "neighbours_in_r²SCAN": "2 Ga at 1.83 Å and 1 Zn at 2.13 Å", "Bader_charge_in_r²SCAN_e": -1.27, "against": "the line of O on the same kind of site in the perfect crystal", "shift_eV": {"r²SCAN": -1.16, "HSE06": -1.19, "PBEsol": -1.11}, "shift_from_the_mean_line_of_all_its_sites_eV": {"r²SCAN": -0.89, "HSE06": -0.92, "PBEsol": -0.85}, "agreement_between_methods": "The three methods agree on the sign. They span 0.08 eV, or 7% of their mean size.", "parts_in_r²SCAN_eV": {"initial_state": -1.23, "screening": 0.07}, "alignment_and_images_included_in_r²SCAN_eV": -0.34, "reference_sites_in_r²SCAN": [{"share": 0.25, "neighbours": "2 Ga at 1.88 to 2.15 Å and 2 Zn at 1.97 to 1.98 Å", "Bader_charge_e": -1.3, "shift_from_the_mean_eV": 0.07}, {"is_this_atom's": true, "share": 0.25, "neighbours": "2 Ga at 1.89 to 1.90 Å and 2 Zn at 1.99 to 2.34 Å", "Bader_charge_e": -1.3, "shift_from_the_mean_eV": 0.27}, {"share": 0.25, "neighbours": "1 Zn at 1.98 Å and 3 In at 2.15 to 2.17 Å", "Bader_charge_e": -1.28, "shift_from_the_mean_eV": -0.24}, {"share": 0.25, "neighbours": "1 Ga at 1.94 Å and 3 In at 2.21 to 2.23 Å", "Bader_charge_e": -1.3, "shift_from_the_mean_eV": -0.1}]}], "structure_in_r²SCAN": {"shape": "One Hf lies 0.54 Å from a 6-fold site of In, with 7 O at 1.99 to 2.43 Å. A 5-fold site of Zn is empty, 3.10 Å from the Hf. The site of In that holds Hf is of kind 1 of 2, which has 6 O at 2.17 to 2.23 Å in the perfect crystal.", "largest_force_eV_per_Å": 0.03, "triplet_above_the_closed_shell_at_this_structure_and_k_point_eV": 2.58, "nearest_and_most_shifted_atoms": {"columns": "atom, x, y and z (Å from the defect's middle), Bader charge (e), and initial-state shift (eV; Ga 2p, Hf 4f, O 1s and Zn 2p) from its own site in the perfect crystal, or for one of the defect's own atoms from its reference", "rows": ["Hf1 -0.829 0.457 1.224 +2.63 -0.51", "O2 0.893 -0.447 0.790 -1.24 -1.02", "O3 -0.755 2.503 0.764 -1.30 -0.43", "O4 0.758 -2.505 -1.683 -1.27 -1.17", "O5 -1.038 0.530 -0.901 -1.28 -1.01", "O6 2.656 0.602 -1.557 -1.27 -1.23", "O7 -2.623 -0.587 0.679 -1.32 -0.45", "O8 -0.869 -1.291 2.636 -1.31 -0.48", "O9 -2.367 1.351 2.626 -1.31 -0.33", "O10 0.707 -0.478 -3.638 -1.28 -0.67", "O11 0.750 1.419 2.795 -1.33 -0.50", "Zn12 2.440 0.467 -3.667 +1.35 -0.61", "Ga13 0.771 -2.363 -3.647 +1.94 -0.64", "Zn14 -0.787 2.410 -1.284 +1.34 -0.38", "Ga15 -2.509 -0.482 -1.308 +1.93 -0.43", "Zn16 2.451 -3.262 -1.215 +1.33 -0.48", "O17 -0.864 -3.316 -3.530 -1.31 -0.57"]}, "references": {"Hf_Ga(+1)": "One Hf lies on a 5-fold site of Ga, with 5 O at 1.95 to 2.18 Å."}, "primitive_cell_Å": ["6.6346 0.0248 0.0275", "-1.6479 2.8543 0.0000", "1.6985 0.9806 8.6074"], "supercell_matrix": [[-2, -3, 1], [0, 3, -1], [-1, -3, -1]], "nearest_image_Å": 13.2}, "run_times": ["r²SCAN relaxation in VASP, with core levels and a triplet's single point, 2 runs (167 to 168 atoms): 1,854 to 2,876 s each on 16 vCPUs (AMD EPYC).", "r²SCAN relaxation of the perfect cell in VASP, with core levels (168 atoms): 1,183 s on 16 vCPUs (AMD EPYC).", "r²SCAN single point in VASP, and its Bader charges in critic2, 3 runs (167 to 168 atoms): 544 to 760 s each on 16 vCPUs (AMD EPYC).", "r²SCAN single points without a core hole and with each, in VASP, from a semilocal warm-up, 3 runs (167 to 168 atoms): 1,651 to 3,255 s each on 16 vCPUs (AMD EPYC).", "HSE06 single point without a core hole, in VASP, from a semilocal warm-up, 3 runs (167 to 168 atoms): 2,836 to 3,777 s each on 16 vCPUs (AMD EPYC).", "HSE06 single point with a core hole, in VASP, from a semilocal warm-up, 8 runs (167 to 168 atoms): 2,747 to 3,963 s each on 16 vCPUs (AMD EPYC, Intel Xeon).", "PBEsol single points without a core hole and with each, in VASP, from a semilocal warm-up, 3 runs (167 to 168 atoms): 913 to 3,202 s each on 16 vCPUs (AMD EPYC, Intel Xeon).", "PBEsol single point without a core hole, in VASP, from a semilocal warm-up (168 atoms): 293 s on 16 vCPUs (AMD EPYC)."]}